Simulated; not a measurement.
{"formula": "Sc3Mn", "space_group": "Cmcm", "property": "magnetocrystalline anisotropy and orbital moments", "method": {"name": "r²SCAN with spin–orbit coupling, in the projected form, by second variation, summed by tetrahedra", "program": "dft", "known_error": "On 20 ferromagnetic metals in our tests, given their measured structures and orders, it had the measured easy direction for 16 and the anisotropy constant within a factor of two for 10, but another order can reverse its sign. r²SCAN has no unique form for spins that can tilt. On 60 random magnets with small cells, in the DFT code but with smearing, older PAW data and coarser k-meshes, the spin–orbit part in its multicollinear form, which we trust less, differed from the projected form's by a median of 21%, and had the other sign for 6. In the projected form, second variation came within 10% of self-consistent runs for 56 of the 58 of those that had both."}, "notes": ["These values belong to the calculated collinear order, which may well not be the real one, and another order would have others.", "The anisotropy is for 0 K, and includes the dipolar energy. We haven't tested the orbital moments against measurements.", "An element's sites are numbered as they come in the structure.", "The remaining notes are on the crystal's structure and ground state.", "r²SCAN can give a metal moments that are too large, or that the real one lacks, and can choose the wrong order."], "caution": "The crystal's structure or ground state is in some doubt; see the notes after the results.", "values": {"anisotropy_constant_MJ_per_m3": 0.25, "anisotropy_energy_meV_per_magnetic_atom": 0.14, "easy_axis": "a", "hard_axis": "c", "direction_is_clear_of_the_k_point_error": true, "orbital_moments_μB": {"spins along a": {"Sc1": -0.002, "Sc2": -0.002, "Mn": 0.009}, "spins along b": {"Sc1": -0.003, "Sc2": -0.002, "Mn": 0.01}}}, "structure": {"cell": {"a": 3.3, "b": 11.418, "c": 9.444}, "sites": [["Sc", "4c", 0, 0.0397, 0.25], ["Sc", "8f", 0, 0.3628, 0.0369], ["Mn", "4c", 0, 0.7515, 0.25]], "relaxed_in": "r²SCAN", "starting_structure": "a calculated one from the Open Quantum Materials Database"}, "ground_state": {"method": "r²SCAN", "program": "dft", "energy_above_hull_meV_per_atom": 30, "magnetic_order": "antiferromagnetic"}, "notes_on_the_results": {"notes": ["In the calculated order, spins are parallel out to 5.00 Å, and opposed in all of the Mn–Mn pairs at 5.94 Å and in none at 6.60 Å. The real crystal's pattern can be another.", "Spin–orbit coupling is added to the collinear state by second variation. In r²SCAN the spin moments within atomic spheres are Sc1 ±0.19, Sc2 ±0.41, Mn ±3.84 μB. The magnetic atoms are taken to be those of Mn.", "The easiest direction is a. Spins along b cost 0.138 meV per magnetic atom more, and along c, the hardest, 0.149. The barrier between the first two is K = 0.249 MJ/m³, to within about 0.011 from the k-points and how they are summed.", "In meV per magnetic atom, the energy along b less that along a is made of +0.046 from spin–orbit coupling in second variation with smearing, +0.012 from removing the smearing and +0.080 from the dipolar fields between the atoms (without a sample's shape). Half the change in each element's spin–orbit energy is Sc −0.011, Mn +0.057. That splits what two elements cause together equally between them, and would add up to the first part if second order were exact.", "Orbital moments are means over a site's atoms, projected on orthogonalised (Löwdin) atomic orbitals, in second variation, and positive where parallel to the atom's spin.", "The dipolar part is summed over the spin density of the run without spin–orbit coupling. It leaves out each atom's field on itself, taking an atom to be all the points that lie nearest to it. With touching spheres as the atoms, it would be +0.079 meV per magnetic atom, in place of +0.080.", "In its projected form, r²SCAN sees the spin density only along the direction that is being tested, so a tilt of the spins away from that direction has no exchange field.", "The finest k-mesh has 960 points. The directions' energies are summed on it by tetrahedra, which have no smearing but converge more slowly with the k-mesh. The density, the spin and orbital moments and the elements' shares have a Gaussian smearing of 0.1 eV. The PAW data and the cutoff, of 528 eV, are the defaults of the DFT code.", "The remaining notes are on the crystal's structure and ground state.", "Another structure of this formula, one built by analogy in space group P6_3/mmc, lies 21 meV per atom below the crystal."]}, "run_times": {"this_property": ["r²SCAN single point (16 atoms, 120 k-points, spin-polarised): 39 s on 8 vCPUs (Intel Xeon).", "NumPy and SciPy, dipolar sum over the spin density: 6 s on 8 vCPUs (Intel Xeon).", "r²SCAN single point with force-theorem magnetic anisotropy, continued from the converged state (16 atoms, 120 k-points, 960-point k-mesh for the non-self-consistent bands, spin-polarised): 8.0 min on 8 vCPUs (Intel Xeon).", "Together these used 70 vCPU-minutes."]}}